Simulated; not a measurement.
{"formula": "KFeRhS3", "space_group": "P2_1/m", "property": "Bader charges", "method": {"name": "r²SCAN, with Bader's analysis of the density", "program": "our DFT code", "known_error": "In our tests on over 100 crystals, our DFT code's and VASP's mean charges of an element differed by 0.01 e in the median, and by about 0.3 e at most, in perchlorates, where our DFT code's match a calculation with all the electrons."}, "notes": ["Sites are numbered by element in the order of the structure's list, and are given only where an element's atoms differ by 0.05 e or more.", "A Bader charge is not an oxidation state: in a salt it's usually smaller, and in an alloy it also counts how the atoms share the space.", "Our own script averages the atoms' charges, and gives any maximum of the density on a bond between two like atoms of a non-metal or metalloid to those atoms.", "The remaining notes are on the crystal's structure and ground state.", "r²SCAN's large moments can open a gap in a chalcogenide or pnictide of Fe, Co or Ni that is really a metal, as FeSe is, though a real gap may also be over twice as wide.", "r²SCAN can choose the wrong magnetic order, or give one to a crystal that really has none."], "caution": "The crystal's structure or ground state is in some doubt; see the notes after the results.", "values": {"mean_charges_e": {"K": 0.83, "Fe": 0.91, "Rh": 0.58, "S": -0.77}, "charges_of_unlike_sites_e": {"S1": -0.83, "S2": -0.54, "S3": -0.95}, "mean_basin_volumes_Å3": {"K": 21.0, "Fe": 11.3, "Rh": 14.3, "S": 25.4}}, "structure": {"cell": {"a": 8.055, "b": 3.668, "c": 9.109, "beta": 112.89}, "sites": [["K", "2e", 0.2241, 0.25, 0.2419], ["Fe", "2e", 0.0917, 0.25, 0.5999], ["Rh", "2e", 0.67, 0.25, 0.1509], ["S", "2e", 0.132, 0.25, 0.8593], ["S", "2e", 0.5293, 0.25, 0.8704], ["S", "2e", 0.7722, 0.25, 0.4491]], "relaxed_in": "r²SCAN", "starting_structure": "a calculated one from the Alexandria database"}, "ground_state": {"method": "r²SCAN", "program": "our DFT code", "energy_above_hull_meV_per_atom": 35, "magnetic_order": "antiferromagnetic"}, "notes_on_the_results": {"notes": ["The remaining notes are on the crystal's structure and ground state.", "In its magnetic order, a distortion strains the crystal by up to 1.5% and shifts atoms by up to 0.10 Å, which is averaged out in the structure that is given."]}, "run_times": {"this_property": ["Our DFT code, r²SCAN single point with Bader charges (24 atoms, 96 k-points, spin-polarised): 78 s on 16 vCPUs (Intel Xeon)."]}}